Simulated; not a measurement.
{"formula": "Ga(IO3)3", "space_group": "P6_3", "property": "orbital make-up of the electronic states", "method": {"name": "r²SCAN, with Löwdin's projections of the states", "program": "our DFT code", "known_error": "In our tests on 61 crystals, our DFT code and VASP agreed within 0.05 eV on a centre and 1 point on a share nine times in ten, but another choice of orbitals often changes a share by 10 to 60% of itself, and typically moves a centre by 0.1 eV, or by 0.3 for an early metal's d and 0.7 for a metal's p."}, "notes": ["Our DFT code projects the states on free atoms' orbitals, made orthogonal by Löwdin's method, and our own script averages over energy, so counts and shares are approximate.", "A shell's centre is the mean energy of the middle 80% of its filled states, over all its element's atoms, and its marks are the means around their 10% and 90% points. Its count includes its share of the bonds, so a formally empty shell has one too.", "What a shell has below the lowest energy that is counted, as in the 2s bands of N, O and F, is left out, so its count can be short.", "Energies are from the valence-band top, and states are counted down to −12 eV, or −17 for Ga 4s. A shell may have gaps between its marks, so its centre is a mean and needn't be a level. Weight in a distant band can pull a mark far out, and the centre too.", "The shares of the highest filled and the lowest empty state are means over any states that are degenerate with them. Those within 0.3 eV can differ, since a flatter band nearby can outweigh that state.", "The rest of the states lies in shells that aren't named, such as most elements' outer s, or in no orbital, as between the atoms.", "These states are calculated without spin–orbit coupling, which would split I 5p.", "The remaining notes are on the crystal's structure and ground state.", "The gap in r²SCAN is typically 20 to 30% too narrow, by our tests."], "structure": {"cell": {"a": 9.128, "c": 5.308}, "sites": [["Ga", "2b", "1/3", "2/3", 0], ["I", "6c", 0.0226, 0.3364, 0.642], ["O", "6c", 0.0482, 0.2207, 0.8928], ["O", "6c", 0.127, 0.5498, 0.7894], ["O", "6c", 0.1915, 0.7128, 0.2283]], "relaxed_in": "r²SCAN", "starting_structure": "a measured one from the Crystallography Open Database"}, "values": {"filled_shells": {"Ga 4s": {"electrons_per_atom": 0.5, "centre_eV": -6.47, "lower_mark_eV": -10.2, "upper_mark_eV": -2.9}, "Ga 4p": {"electrons_per_atom": 0.8, "centre_eV": -4.42, "lower_mark_eV": -7.7, "upper_mark_eV": -1.8}, "I 5p": {"electrons_per_atom": 2.2, "centre_eV": -4.81, "lower_mark_eV": -7.2, "upper_mark_eV": -1.9}, "O 2p": {"electrons_per_atom": 4.9, "centre_eV": -2.14, "lower_mark_eV": -5.6, "upper_mark_eV": -0.4}}, "shares_within_0.3_eV_of_the_valence_band_top_percent": {"O 2p": 87, "I 5p": 5, "the rest": 8}, "shares_within_0.3_eV_of_the_conduction_band_bottom_percent": {"I 5p": 54, "O 2p": 30, "Ga 4s": 1, "Ga 4p": 1, "the rest": 14}, "shares_of_the_highest_filled_state_percent": {"O 2p": 86, "I 5p": 6, "the rest": 8}, "shares_of_the_lowest_empty_state_percent": {"I 5p": 56, "O 2p": 26, "Ga 4s": 1, "Ga 4p": 1, "the rest": 15}}, "ground_state": {"method": "r²SCAN", "program": "our DFT code", "energy_above_hull_meV_per_atom": 0, "magnetic_order": "none"}, "run_times": {"this_property": ["Our DFT code, r²SCAN single point with density of states (26 atoms, 80 k-points, 539-point k-mesh for the density of states): 60 s on 16 vCPUs (AMD EPYC)."]}}